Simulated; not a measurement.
{"formula": "BiB3O6", "space_group": "P2_1/c", "property": "lattice thermal conductivity", "of": {"temperature_K": 600}, "method": {"name": "the phonons' Boltzmann equation with three-phonon, four-phonon and isotope scattering, and wave-like tunnelling between branches, on forces from r²SCAN", "program": "The DFT code, phono3py 4.13 and FourPhonon 1.3, with our own scripts for the force constants", "known_error": "In our test of r²SCAN near 300 K on 44 crystals that are bonded in three dimensions, it lay typically 13% above single crystals' measured values and 50% above polycrystals', and one in ten was off by a factor of 2."}, "notes": ["The crystal is taken as perfectly ordered, and any mixing of its elements on one kind of site, as in a solid solution, would usually lower the conductivity, and greatly if their masses differ widely.", "The conductivity is a mean over directions, for the perfect lattice as it is at 0 K, whether or not that survives to this temperature.", "The force constants were fitted to the forces in 70 randomly displaced supercells, with Born charges found by perturbation theory with r²SCAN.", "The strongest bonds set the cubic forces' share, which says little of a loosely held atom.", "The carriers' medians are weighted by the heat that each mode carries, and that of the free path needn't be the product of the other two. These medians follow whichever modes still carry the heat, so more scattering can raise them.", "Branches are counted from the lowest at each wavevector.", "The phonons' mesh has 105 wavevectors, and a listed mode's share of the heat is that of all its equivalent wavevectors together. The modes nearest Γ also stand for the longer waves that the mesh misses, so their shares, and those of the lowest frequencies, depend on the mesh.", "Tunnelling between branches is in the conductivity, and is left out of the shares of the heat and of the medians.", "Wavevectors q are in the reciprocal axes of the conventional cell.", "The vibrations are calculated without spin–orbit coupling, which can shift them with such heavy atoms.", "The remaining notes are on the crystal's structure and ground state.", "With spin–orbit coupling a gap in r²SCAN is usually too narrow, so it needn't be nearer the real one than the gap without."], "structure": {"cell": {"a": 4.263, "b": 11.713, "c": 7.278, "beta": 91.02}, "sites": [["Bi", "4e", 0.1609, 0.1149, 0.3695], ["B", "4e", 0.2, 0.0926, 0.8687], ["B", "4e", 0.3105, 0.6253, 0.4348], ["B", "4e", 0.319, 0.6614, 0.7941], ["O", "4e", 0.1481, 0.6266, 0.6173], ["O", "4e", 0.1929, 0.5296, 0.3215], ["O", "4e", 0.2117, 0.7223, 0.3246], ["O", "4e", 0.2288, 0.5795, 0.9389], ["O", "4e", 0.3441, 0.1581, 0.7258], ["O", "4e", 0.3559, 0.1162, 0.0411]], "relaxed_in": "r²SCAN", "starting_structure": "a calculated one from the Materials Project"}, "values": {"conductivity_W_per_m_K": 2.8, "conductivity_by_axis_W_per_m_K": {"a": 2.9, "b": 3.1, "c": 2.5}, "isotopically_pure_conductivity_W_per_m_K": 2.8, "conductivity_in_100_nm_grains_W_per_m_K": 2.5, "conductivity_by_axis_within_one_100_nm_grain_W_per_m_K": {"a": 2.8, "b": 2.6, "c": 2.2}, "frequency_below_which_heat_is_carried_in_100_nm_grains_cm-1": {"50%": 211, "90%": 718}, "percent_of_heat_by_the_lowest_three_branches_in_100_nm_grains": 26, "lattice_thermal_diffusivity_mm2_per_s": 0.76, "isochoric_heat_capacity_MJ_per_m3_K": 3.72, "heat_carriers": {"median_free_path_nm": 1.9, "median_speed_km_per_s": 2.3, "median_lifetime_ps": 1.0, "percent_of_heat_capacity_that_carries_half_the_heat": 4.1}, "frequency_below_which_heat_is_carried_cm-1": {"50%": 131, "90%": 703}, "percent_of_heat_by_frequency_cm-1": {"0 to 100": 47, "100 to 200": 10, "200 to 300": 10, "300 to 400": 8, "400 to 500": 5, "500 to 600": 5, "600 to 700": 6, "700 to 800": 4, "800 to 900": 2, "over 900": 4}, "percent_of_heat_by_branch": {"1": 17, "2": 14, "3": 6, "4": 1, "5": 1, "6": 3, "7 to 120": 58}, "modes_that_carry_the_most_heat": [{"branch": 1, "at": "q = (0, 1/3, 0)", "equivalent_wavevectors": 2, "frequency_cm-1": 34, "speed_km_per_s": 3.1, "lifetime_ps": 37, "percent_of_heat": 8.4}, {"branch": 2, "at": "q = (0, 1/3, 0)", "equivalent_wavevectors": 2, "frequency_cm-1": 36, "speed_km_per_s": 3.3, "lifetime_ps": 22, "percent_of_heat": 5.6}, {"branch": 3, "at": "q = (0, 0, 1/5)", "equivalent_wavevectors": 2, "frequency_cm-1": 57, "speed_km_per_s": 4.8, "lifetime_ps": 10, "percent_of_heat": 4.8}, {"branch": 1, "at": "q = (0, 0, 1/5)", "equivalent_wavevectors": 2, "frequency_cm-1": 31, "speed_km_per_s": 2.8, "lifetime_ps": 22, "percent_of_heat": 3.5}, {"branch": 2, "at": "q = (0, 0, 1/5)", "equivalent_wavevectors": 2, "frequency_cm-1": 37, "speed_km_per_s": 3.8, "lifetime_ps": 11, "percent_of_heat": 3.1}, {"branch": 6, "at": "q = (1/7, 0, 0)", "equivalent_wavevectors": 2, "frequency_cm-1": 73, "speed_km_per_s": 3.7, "lifetime_ps": 5.8, "percent_of_heat": 2.1}, {"branch": 2, "at": "q = (0, 1/3, 1/5)", "equivalent_wavevectors": 4, "frequency_cm-1": 51, "speed_km_per_s": 2.7, "lifetime_ps": 7.5, "percent_of_heat": 2.1}, {"branch": 1, "at": "q = (0, 1/3, 1/5)", "equivalent_wavevectors": 4, "frequency_cm-1": 46, "speed_km_per_s": 2.3, "lifetime_ps": 8.9, "percent_of_heat": 1.9}], "heat_capacity_weighted_anharmonic_linewidth_percent_of_frequency": 3.1, "cubic_forces_at_classical_thermal_displacements_percent_of_harmonic": 14, "four_phonon_percent_of_heat_carrying_phonons_scattering": 10, "tunnelling_percent_of_conductivity": 38}, "ground_state": {"method": "r²SCAN", "program": "dft", "energy_above_hull_meV_per_atom": 0, "magnetic_order": "none"}, "notes_on_the_results": {"notes": ["The conductivity would be 8% higher without four-phonon scattering, and unchanged in the relaxation-time approximation.", "Our own correction for the longest sound waves, which phono3py's mesh samples poorly, gives 9% of the conductivity.", "The grains' walls are taken to scatter every phonon. The conductivity in grains includes 1.1 W/(m K) of tunnelling, which was calculated again with the walls' scattering added to the modes' widths. The values by axis within one grain include tunnelling.", "Tunnelling isn't calculated again for the mean values without four-phonon scattering and with one isotope of each element, but is held at 1.1 W/(m K).", "By the fitted force constants, the lowest optical mode at Γ is 63 cm⁻¹, with 81% of its kinetic energy on Bi and 14% on O; and the lowest mode of the waves that double the cell, at q = (1/2, 0, 0), is 45 cm⁻¹, with 98% of its kinetic energy on Bi. A mode can be low because its atoms are heavy, so these shares needn't show which atom is held most loosely.", "A separate calculation of its harmonic spectrum, by frozen waves, found no imaginary mode at its own wavevectors.", "The remaining notes are on the crystal's structure and ground state.", "Without spin–orbit coupling, a wide gap in r²SCAN of an oxide of Bi is typically within about 10% of the measured edge of absorption."]}, "run_times": {"this_property": ["Drawing of randomly displaced supercells: 6 s on 4 vCPUs (Intel Xeon).", "r²SCAN single point, 74 runs: from 6 s (160 atoms, 2 k-points) to 47 s (200 atoms, 6 k-points) on 16 vCPUs (AMD EPYC), summing to 19 min.", "r²SCAN DFPT permittivity and Born charges with their ground state (40 atoms, 24 k-points, further k-points of its own for the field's response): 27 s on 16 vCPUs (AMD EPYC).", "phono3py and FourPhonon, phonon Boltzmann transport with three-phonon scattering and randomly sampled four-phonon processes, after a fit of force constants to given forces (40 atoms, 105 three-phonon q-points): 19 min on 16 vCPUs (AMD EPYC).", "Together these used 10 vCPU-hours."]}}